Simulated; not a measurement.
{"formula": "Na3Li3CoBr8", "space_group": "R-3m", "property": "magnetic ordering temperature, exchange couplings and magnons", "method": {"name": "r²SCAN+U+rVV10 (U = 2.3 eV on Co) fit to collinear orders' energies, with a classical Monte Carlo", "program": "The DFT code and UppASD 6.0.2", "known_error": "On oxides and fluorides with a U it was mostly too low, and came within a quarter of the measured ordering temperature for 7 of 9 in our first test but only 1 of 11 in a second, where it gave 0.1 to 2 times the measured one, and it was far too high for a ferromagnetic iodide."}, "notes": ["These values belong to the calculated collinear order, which may well not be the real one, and another order would have others.", "The couplings are from the energies of collinear orders, with the relaxed crystal held. 6 runs were made, in cells of up to 30 atoms. The k-meshes have 15 to 18 points.", "The model leaves out anisotropy, which can hold a collinear order against a small gain.", "The Curie–Weiss temperature is much rougher than an ordering temperature, and can have the wrong sign where couplings compete.", "A coupling's neighbours are the number of such pairs that an atom of its first site has, on average.", "With the same couplings, quantum spins S would have mean-field and Curie–Weiss temperatures (S + 1)/S times as large as these classical ones.", "With a U the couplings and magnons may still be too strong. Classical spins order too low, which can hide that in the temperature.", "The remaining notes are on the crystal's structure and ground state.", "In our tests on five chlorides and bromides, the gap in r²SCAN with a U was up to 1.5 eV too narrow.", "r²SCAN+U+rVV10 can choose the wrong magnetic order, or give one to a crystal that really has none."], "caution": "Some of these results are doubtful; see the notes after them.", "structure": {"cell": {"a": 7.865, "c": 19.96}, "sites": [["Na", "9d", 0.5, 0, 0.5], ["Li", "9e", 0.5, 0, 0], ["Co", "3a", 0, 0, 0], ["Br", "6c", 0, 0, 0.2563], ["Br", "18h", 0.161, 0.839, 0.0735]], "relaxed_in": "r²SCAN+U+rVV10 (U = 2.3 eV on Co)", "starting_structure": "a calculated one from the Alexandria database"}, "values": {"neel_temperature_K": null, "mean_field_temperature_K": null, "curie_weiss_temperature_K": -8.8, "model_keeps_the_order": false, "magnon_bandwidth_meV": null, "mean_spins_with_what_they_induce_μB": {"Co": 3.0}, "chief_couplings": [{"pair": "Co–Co", "distance_Å": 7.86, "neighbours": 6, "spins": "67% opposed", "J_meV": -0.26}, {"pair": "Co–Co", "distance_Å": 8.06, "neighbours": 6, "spins": "67% opposed", "J_meV": -0.12}]}, "ground_state": {"method": "r²SCAN+U+rVV10", "program": "dft", "energy_above_hull_meV_per_atom": 14, "magnetic_order": "antiferromagnetic"}, "notes_on_the_results": {"notes": ["They are fitted to E = −Σ J e·e over pairs of unit vectors, so a positive J favours parallel spins. There are 2 couplings, out to 8.1 Å, which take in those of longer bonds. The fit misses the energies by 0.00 meV per spin, where those energies span 1.5 meV per spin.", "All of one atom's couplings add up to: Co +0.76 meV. In such a sum each counts as positive where it favours this order. In the model, parallel spins lie 1.5 meV per spin above this order, with the structure held.", "Cooled in UppASD, the model ends in a spiral or canted state, 0.03 meV per spin below this order. That gain is 8.1% of the cooled state's energy. In that state the Co–Co pairs at 7.86 Å that are parallel in this order have a mean cosine of −0.87, and the Co–Co pairs at 7.86 Å that are opposed in this order have a mean cosine of −0.26.", "In a classical Monte Carlo (UppASD) the cooled state orders at 1.0 K, against 3.2 K in mean field. Since that state isn't the collinear order that was calculated, neither of its temperatures is given as a value. In one direction the order has next to no stiffness, so the Monte Carlo's figure depends much on the shape of the sample that was simulated, and isn't given as a value.", "The remaining notes are on the crystal's structure and ground state.", "The spins lie 7.9 Å or more apart and hardly couple, so they would be paramagnetic at all but the lowest temperatures."]}, "run_times": {"this_property": ["r²SCAN+U+rVV10 single point, 6 runs (30 atoms, spin-polarised): from 6 s (15 k-points) to 20 s (18 k-points) on 16 vCPUs, summing to 71 s.", "UppASD, classical Heisenberg Monte Carlo temperature scan with the model's ground state (2 spins and 12 couplings per cell, supercells of some thousands of spins): 26 s on 16 vCPUs (AMD EPYC).", "Together these used 26 vCPU-minutes."]}}